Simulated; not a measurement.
{"formula": "C2H6NI2", "space_group": "P-1", "property": "relaxed structure and formation energy", "method": {"name": "r²SCAN+rVV10", "program": "dft", "known_error": "On molecular and organic crystals with hydrogen in our tests, none with a Hubbard U, it put 14 formation energies 0.1 eV per atom below their measured enthalpies, and made volumes 5% too small, on average. Its competing phases and elements may have used any of our builds. Put on one zero, their energies agreed within 0.13 meV per atom in nine of ten, but about one magnetic run in fifty ended in another state."}, "notes": ["The values with spin–orbit coupling rest on a further run, with no atom moved. All the others leave it out.", "The hull is built from a list of measured and predicted phases of these elements, in the same method. Most of those were relaxed by a learned potential and then loosely by DFT, which in a few left the potential's cell as it was.", "The formation energy leaves out zero-point energy, which matters with so much hydrogen, and in our tests those of compounds rich in N–H bonds lay 0.06 to 0.19 eV per atom below their measured enthalpies.", "The cohesive energy is relative to free atoms, and not to free molecules.", "An organic compound can lie far above the hull and still keep, since its bonds change only over high barriers.", "A label such as C1 counts that element's sites, in the structure's order.", "The formation energy is relative to graphite, H₂ molecules, N₂ molecules and solid I₂.", "Our list of phases has no other structure of this formula, so none was compared.", "With spin–orbit coupling a gap in r²SCAN+rVV10 is usually too narrow, so it needn't be nearer the real one than the gap without."], "caution": "Some of these results are doubtful; see the notes after them.", "structure": {"cell": {"a": 6.517, "b": 7.391, "c": 8.082, "alpha": 63.67, "beta": 66.5, "gamma": 69.41}, "sites": [["C", "2i", 0.1076, 0.3259, 0.1357], ["C", "2i", 0.1141, 0.5344, 0.7967], ["H", "2i", 0.0044, 0.2574, 0.9573], ["H", "2i", 0.1147, 0.1686, 0.239], ["H", "2i", 0.1224, 0.5244, 0.6635], ["H", "2i", 0.256, 0.3782, 0.1155], ["H", "2i", 0.2638, 0.588, 0.7719], ["H", "2i", 0.2857, 0.2305, 0.9021], ["N", "2i", 0.1291, 0.3224, 0.9462], ["I", "2i", 0.2725, 0.755, 0.1958], ["I", "2i", 0.27, 0.0764, 0.5896]], "relaxed_in": "r²SCAN+rVV10", "before_relaxation": {"source": "a measured one from the Crystallography Open Database", "space_group": "P-1", "cell": {"a": 6.519, "b": 7.495, "c": 8.131, "alpha": 64.64, "beta": 68.06, "gamma": 69.51}, "sites": [["C", "2i", 0.107, 0.327, 0.1337], ["C", "2i", 0.116, 0.541, 0.8023], ["H", "2i", 0.0344, 0.2742, 0.9457], ["H", "2i", 0.114, 0.189, 0.2216], ["H", "2i", 0.1283, 0.5383, 0.6807], ["H", "2i", 0.2289, 0.3738, 0.1325], ["H", "2i", 0.2383, 0.5966, 0.7873], ["H", "2i", 0.277, 0.2554, 0.9037], ["N", "2i", 0.1386, 0.3303, 0.9416], ["I", "2i", 0.2669, 0.76, 0.1919], ["I", "2i", 0.2777, 0.0737, 0.5877]]}}, "values": {"formation_energy_eV_per_atom": -0.244, "energy_above_hull_meV_per_atom": 91, "cohesive_energy_eV_per_atom": 3.62, "band_gap_eV": 1.93, "gap_is_direct": false, "least_direct_gap_eV": 2.01, "density_g_per_cm3": 3.16, "volume_Å3_per_atom": 14.21, "magnetic_order": "none", "formation_energy_with_spin_orbit_eV_per_atom": -0.241, "band_gap_with_spin_orbit_eV": 1.78, "least_direct_gap_with_spin_orbit_eV": 1.87, "dimensions_of_bonding": 0, "is_polar": false, "nearest_neighbours_Å": {"H–N": 1.03, "C–H": 1.09, "H–I": 2.61, "I–I": 2.82}, "neighbours": {"C1 and C2": "2 H at 1.09 Å (109° apart), 1 N at 1.49 Å and 1 C at 1.51 Å (N–C–C 110 to 111°)", "H1 and H6": "1 N at 1.03 to 1.04 Å, facing 1 I at 2.61 to 2.69 Å (N–H···I 136 to 149°)", "H2, H3, H4 and H5": "1 C at 1.09 Å", "N": "2 H at 1.03 and 1.04 Å (107° apart) and 2 C at 1.49 Å (C–N–C 111°)", "I1": "1 H at 2.61 Å (bonded to another atom) and 1 I at 3.31 Å", "I2": "2 I at 2.82 and 3.31 Å (179° apart)"}, "lowest_mixture_of_other_formulas": [{"formula": "NH4I3", "space_group": "Pnma", "share_of_atoms": 0.364, "formation_energy_eV_per_atom": -0.387, "structure_is_from": "the Materials Project"}, {"formula": "NH4I", "space_group": "P4/nmm", "share_of_atoms": 0.273, "formation_energy_eV_per_atom": -0.499, "structure_is_from": "the Materials Project"}, {"formula": "CH4", "space_group": "I-43m", "share_of_atoms": 0.227, "formation_energy_eV_per_atom": -0.258, "structure_is_from": "the Materials Project"}, {"formula": "C", "share_of_atoms": 0.136}], "energy_above_that_mixture_meV_per_atom": 91}, "measured": ["Measured at 295 K: a = 6.519 Å, b = 7.495 Å, c = 8.131 Å, α = 64.64°, β = 68.06° and γ = 69.51° (Bujak, Crystal Growth & Design, 2015; COD 4512622). The relaxed volume is 3.6% smaller. In the measured cell, the relaxed fractional coordinates put every atom but H within 0.09 Å of its measured place, and every H within 0.24 Å. A measured place of H is often rough, above all where it was found with X-rays, which hardly see H and put it too near the atom that it is bonded to.", "Measured: volume 14.74 Å³/atom (295 K, diffraction).", "Measured: volume 14.31 Å³/atom (85 K, diffraction)."], "notes_on_the_results": {"notes": ["DFT reaches this structure both by itself and after a learned potential has taken the relaxation's first steps. No distortion of lower symmetry was looked for, except any that an order of spins or orbitals brings, so the crystal may be unstable against one.", "The strongest bonds, judged by their lengths, form separate C₄H₁₂N₂ and I₄ groups, and the shortest contact between those is H–I at 2.61 Å. Between atoms other than H it is N–I at 3.51 Å.", "No moments survive from a start with parallel spins.", "The band gap is indirect, from the zone-boundary point k = (0.5, 0.5, 0.5) to the zone-boundary point k = (0.5, 0, 0.5). The least direct gap lies at the zone-boundary point k = (0.5, 0.5, 0.5). Here k is in the reciprocal axes of the conventional cell.", "In our tests on crystals of molecules, so narrow a gap in r²SCAN+rVV10 was typically 25 to 40% narrower than HSE06's, which may itself be too narrow."]}, "run_times": {"relaxation_and_ground_state": ["The learned potential PET-MAD, first guess at the structure, which DFT may not use (22 atoms): 20 s on 4 vCPUs (AMD EPYC).", "r²SCAN+rVV10 single point, 2 runs (22 atoms, 36 k-points, spin-polarised): 8 s each on 16 vCPUs (AMD EPYC).", "r²SCAN+rVV10 single point (22 atoms, 3×3×3 k-mesh): 10 s on 4 vCPUs (AMD EPYC).", "r²SCAN+rVV10 relaxation, 4 runs (22 atoms): from 10 s (120 k-points, 2 steps) to 19 s (36 k-points, 13 steps) on 16 vCPUs (AMD EPYC), summing to 54 s.", "r²SCAN+rVV10 single point with band energies, 2 runs (22 atoms, 36 k-points): 9 s (bands at 156 k-points) and 11 s (bands at 60 k-points) on 16 vCPUs.", "r²SCAN+rVV10+SOC single point with band energies, 2 runs (22 atoms, 3×3×3 k-mesh): 11 s (with a search for the band edges over many further k-points) and 13 s (bands at 14 k-points) on 16 vCPUs (AMD EPYC).", "Together these used 32 vCPU-minutes."]}}